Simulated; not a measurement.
{"material": "amorphous Si₃N₄ on InAs", "family": "amorphous insulators on silicon, germanium and other cubic channels", "design": {"channel": "InAs", "host": "Si", "guest": null, "share": 0.1, "nitrogen": 1}, "what": "one periodic stack of amorphous Si₃N₄ and InAs(001), with two interfaces", "formula": "In48As40N124Si87", "method": "A stack is periodic, with two abrupt interfaces on InAs(001), and has no native oxide, interlayer, hydrogen or fixed charge. Both of the channel's faces end in In. The insulator has just enough extra anions to take the electrons of the faces' cut bonds. The insulator was melted and quenched between the faces by the learned potential PET-MAD, with every mass set to 25 u, under restraints that keep the channel whole, its back bonds free of anions, the anions apart and the film unpolarised. Then r²SCAN relaxed it for up to about eight steps at one k-point, with the channel's inner planes held, and lined up the two sides by the potentials at their atoms. The insulator's edges are medians over 4 cells of the glass alone, which PET-MAD quenched and r²SCAN relaxed. They are from PBE0 with 1/ε∞ of exact exchange, in one snapshot of PET-MAD's zero-point and 300 K vibrations. The channel's edges are HSE06's at r²SCAN's lattice, with the valence edge raised as spin–orbit coupling raises r²SCAN's. The code is our DFT code, but for the channel's lattice and spin–orbit shift and the glass's ε∞, which are VASP's.", "check_against_measurements": {"summary": "This method failed its check, against internal photoemission from one group on 12 channels and photoemission from seven groups on silicon. Between channels, a change in the insulator's conduction edge over the channel's valence edge was 0.68 eV off (root mean square), where 0.5 was allowed and predicting no change gives 0.70. A change of insulator was 0.69 eV off for electrons, against 0.64, and 0.87 for holes, against 0.92. Without silica, both were about twice as far off as predicting no change. Against internal photoemission, the conduction edges of insulators other than silica lay 0.5 eV too low on silicon, on average, and 0.5 eV too high on germanium. Barriers for holes were 0.7 eV too high on average, and Al₂O₃'s and HfO₂'s on silicon 0.9 to 2.3 eV too high. Nine of the alloy channels weren't compared, SiGe among them. The channel's gap, which the barrier for electrons subtracts, is unchecked, as are the density, the permittivity and the bonds.", "properties": {}}, "caveats": ["The potential feels no long-range field, and it sets where the ions near the interface end up, and so the interface's dipole. Melting eight pairs again in r²SCAN moved their mean barriers by up to 0.7 eV, and the standard errors leave that out.", "A stack has a gap if r²SCAN gives it over 0.3 eV at its one k-point. The others are averaged in, and the mean is unsound if they are the majority.", "By our own rule, a cell is partly crystallised if its cations' strongest Bragg peak is over half a perfect crystal's. Glassy ones have 0.15 to 0.4 of it, and some lie between.", "The hybrid's gaps of these glasses can miss those of real films by about 2 eV either way. Silica's is 9.9 eV against a measured 8.9 (Afanas'ev and Stesmans, 2000)."], "this_stack": {"electron_barrier_ev": 2.606, "hole_barrier_ev": 1.813, "r2scan_gap_at_one_k_point_ev": 1.1}, "mean_of_all_stacks": {"electron_barrier_ev": 3.179, "hole_barrier_ev": 1.24, "percent_with_a_gap": 50.0}, "partly_crystallised": false, "strongest_bragg_peak_of_the_cations": 0.126, "mean_atom_of_the_channel_faces": {"bonds_to_insulator_anions": 1.875, "bonds_to_insulator_cations": 0.25, "bonds_along_the_face": 0.0, "share_with_under_four_bonds": 0.25}, "largest_force_left_ev_angstrom": 0.05, "quench_ps": 13.8, "structure_from_learned_potential": {"lattice_angstrom": [[12.219, 0.0, 0.0], [0.0, 12.219, 0.0], [0.0, 0.0, 34.141]], "sites_fractional": [["In", 0.0029, 0.9954, 0.4433], ["In", 0.2216, 0.2554, 0.4471], ["In", 0.9697, 0.4668, 0.4378], ["In", 0.2943, 0.8019, 0.442], ["In", 0.4985, 0.0244, 0.4375], ["In", 0.7591, 0.273, 0.4553], ["In", 0.4589, 0.4563, 0.457], ["In", 0.749, 0.7543, 0.4336], ["As", 0.121, 0.3808, 0.3963], ["As", 0.3625, 0.1454, 0.3979], ["As", 0.1319, 0.8754, 0.4], ["As", 0.3839, 0.6267, 0.41], ["As", 0.6159, 0.3764, 0.4078], ["As", 0.8643, 0.1276, 0.4053], ["As", 0.6221, 0.8886, 0.3975], ["As", 0.8761, 0.6239, 0.3976], ["In", 0.9929, 0.2421, 0.358], ["In", 0.2534, 0.0056, 0.3559], ["In", 0.0056, 0.7524, 0.3559], ["In", 0.2564, 0.511, 0.3585], ["In", 0.5039, 0.2557, 0.357], ["In", 0.7568, 0.0097, 0.3557], ["In", 0.4981, 0.7475, 0.3575], ["In", 0.7399, 0.4932, 0.3575], ["As", 0.125, 0.125, 0.3132], ["As", 0.375, 0.375, 0.3132], ["As", 0.125, 0.625, 0.3132], ["As", 0.375, 0.875, 0.3132], ["As", 0.625, 0.125, 0.3132], ["As", 0.875, 0.375, 0.3132], ["As", 0.625, 0.625, 0.3132], ["As", 0.875, 0.875, 0.3132], ["In", 0.0, 0.0, 0.2684], ["In", 0.25, 0.25, 0.2684], ["In", 0.0, 0.5, 0.2684], ["In", 0.25, 0.75, 0.2684], ["In", 0.5, 0.0, 0.2684], ["In", 0.75, 0.25, 0.2684], ["In", 0.5, 0.5, 0.2684], ["In", 0.75, 0.75, 0.2684], ["As", 0.125, 0.375, 0.2237], ["As", 0.375, 0.125, 0.2237], ["As", 0.125, 0.875, 0.2237], ["As", 0.375, 0.625, 0.2237], ["As", 0.625, 0.375, 0.2237], ["As", 0.875, 0.125, 0.2237], ["As", 0.625, 0.875, 0.2237], ["As", 0.875, 0.625, 0.2237], ["In", 0.0, 0.25, 0.1789], ["In", 0.25, 0.0, 0.1789], ["In", 0.0, 0.75, 0.1789], ["In", 0.25, 0.5, 0.1789], ["In", 0.5, 0.25, 0.1789], ["In", 0.75, 0.0, 0.1789], ["In", 0.5, 0.75, 0.1789], ["In", 0.75, 0.5, 0.1789], ["As", 0.125, 0.125, 0.1342], ["As", 0.375, 0.375, 0.1342], ["As", 0.125, 0.625, 0.1342], ["As", 0.375, 0.875, 0.1342], ["As", 0.625, 0.125, 0.1342], ["As", 0.875, 0.375, 0.1342], ["As", 0.625, 0.625, 0.1342], ["As", 0.875, 0.875, 0.1342], ["In", 0.9965, 0.0099, 0.0871], ["In", 0.247, 0.2476, 0.089], ["In", 0.0015, 0.4995, 0.0921], ["In", 0.2447, 0.7574, 0.0896], ["In", 0.4922, 0.0125, 0.0889], ["In", 0.7567, 0.2377, 0.0884], ["In", 0.4971, 0.5045, 0.0888], ["In", 0.7475, 0.7527, 0.0919], ["As", 0.1033, 0.3642, 0.0447], ["As", 0.3758, 0.1449, 0.0401], ["As", 0.1439, 0.9006, 0.0441], ["As", 0.3697, 0.6348, 0.045], ["As", 0.6143, 0.3564, 0.047], ["As", 0.8891, 0.1406, 0.0371], ["As", 0.6241, 0.8823, 0.0512], ["As", 0.8894, 0.6361, 0.0493], ["In", 0.019, 0.3502, 0.9702], ["In", 0.2839, 0.0114, 0.9886], ["In", 0.0053, 0.7858, 0.0042], ["In", 0.2626, 0.4666, 0.0106], ["In", 0.4815, 0.2692, 0.986], ["In", 0.7738, 0.9811, 0.0077], ["In", 0.4793, 0.7888, 0.0042], ["In", 0.7547, 0.4949, 0.023], ["N", 0.3512, 0.6991, 0.748], ["N", 0.1569, 0.2129, 0.8691], ["Si", 0.0993, 0.8868, 0.7661], ["N", 0.5727, 0.7164, 0.7776], ["Si", 0.0301, 0.9809, 0.8357], ["Si", 0.1052, 0.0635, 0.7038], ["N", 0.791, 0.7448, 0.9156], ["N", 0.0918, 0.3429, 0.8042], ["N", 0.24, 0.8351, 0.9035], ["N", 0.2203, 0.0229, 0.68], ["N", 0.5043, 0.1848, 0.5661], ["N", 0.9968, 0.1503, 0.9262], ["N", 0.3028, 0.0447, 0.5442], ["Si", 0.2313, 0.9745, 0.8931], ["N", 0.6427, 0.8783, 0.6753], ["Si", 0.2655, 0.2095, 0.7531], ["N", 0.4968, 0.6801, 0.6984], ["N", 0.7573, 0.9953, 0.5048], ["Si", 0.6113, 0.6158, 0.6805], ["N", 0.8463, 0.8339, 0.9773], ["N", 0.8833, 0.8293, 0.5505], ["N", 0.817, 0.0128, 0.6501], ["Si", 0.674, 0.5801, 0.6002], ["Si", 0.6234, 0.4297, 0.8647], ["N", 0.7259, 0.5218, 0.8825], ["N", 0.7957, 0.2133, 0.6927], ["N", 0.7169, 0.5043, 0.9622], ["Si", 0.1425, 0.174, 0.9184], ["Si", 0.3782, 0.7842, 0.5975], ["N", 0.7453, 0.339, 0.7559], ["Si", 0.8471, 0.6706, 0.7134], ["N", 0.6308, 0.6725, 0.635], ["N", 0.5869, 0.474, 0.5881], ["N", 0.1493, 0.4834, 0.9565], ["N", 0.8793, 0.962, 0.9102], ["Si", 0.62, 0.2054, 0.8222], ["Si", 0.2948, 0.704, 0.8979], ["N", 0.4061, 0.4266, 0.9778], ["Si", 0.0047, 0.8223, 0.525], ["N", 0.7227, 0.663, 0.5645], ["N", 0.0694, 0.6999, 0.5397], ["Si", 0.4602, 0.0247, 0.8574], ["Si", 0.4697, 0.9881, 0.6319], ["N", 0.8574, 0.6855, 0.8398], ["Si", 0.7672, 0.4154, 0.7979], ["Si", 0.6488, 0.2122, 0.6845], ["N", 0.6217, 0.7196, 0.9725], ["Si", 0.2926, 0.59, 0.5796], ["Si", 0.0555, 0.1583, 0.6233], ["Si", 0.0445, 0.1138, 0.7679], ["Si", 0.8541, 0.2701, 0.7356], ["N", 0.2634, 0.3526, 0.7488], ["Si", 0.3668, 0.1509, 0.5727], ["N", 0.5917, 0.0974, 0.7087], ["Si", 0.4997, 0.1725, 0.7368], ["Si", 0.2268, 0.4489, 0.7159], ["N", 0.9176, 0.1957, 0.6164], ["N", 0.1003, 0.7101, 0.9595], ["N", 0.0961, 0.4254, 0.8776], ["Si", 0.7667, 0.12, 0.5243], ["N", 0.9206, 0.5711, 0.6852], ["Si", 0.011, 0.4724, 0.7011], ["N", 0.2479, 0.7136, 0.6868], ["N", 0.1216, 0.7463, 0.6091], ["Si", 0.9161, 0.3375, 0.5183], ["N", 0.6319, 0.2664, 0.6354], ["Si", 0.346, 0.3716, 0.5262], ["Si", 0.1934, 0.4031, 0.9171], ["N", 0.1438, 0.0549, 0.6062], ["N", 0.8734, 0.3764, 0.5616], ["N", 0.5444, 0.1538, 0.8608], ["Si", 0.3662, 0.5072, 0.8573], ["Si", 0.7617, 0.987, 0.8216], ["N", 0.1227, 0.8994, 0.5405], ["N", 0.8595, 0.7898, 0.6897], ["Si", 0.6122, 0.1645, 0.5979], ["N", 0.724, 0.7634, 0.4935], ["N", 0.5443, 0.2976, 0.712], ["N", 0.0995, 0.2945, 0.6025], ["Si", 0.0069, 0.4106, 0.7736], ["N", 0.5144, 0.9153, 0.8264], ["Si", 0.62, 0.5956, 0.9536], ["N", 0.5522, 0.4762, 0.7522], ["Si", 0.6344, 0.4102, 0.6319], ["Si", 0.2224, 0.1339, 0.8349], ["N", 0.3684, 0.4945, 0.5539], ["Si", 0.3632, 0.6382, 0.7007], ["Si", 0.9938, 0.7404, 0.8429], ["N", 0.3424, 0.6597, 0.6211], ["N", 0.4398, 0.9378, 0.9768], ["N", 0.9013, 0.458, 0.8025], ["Si", 0.5175, 0.6279, 0.8756], ["N", 0.2506, 0.9107, 0.7446], ["N", 0.0929, 0.5155, 0.7448], ["Si", 0.3251, 0.9981, 0.7132], ["Si", 0.7859, 0.8827, 0.6696], ["N", 0.7546, 0.1464, 0.9065], ["N", 0.9587, 0.3644, 0.7281], ["Si", 0.8238, 0.7498, 0.5842], ["Si", 0.594, 0.8655, 0.7869], ["N", 0.3041, 0.3825, 0.4788], ["Si", 0.1409, 0.5417, 0.8517], ["N", 0.889, 0.1916, 0.5087], ["N", 0.0661, 0.6272, 0.8193], ["N", 0.2828, 0.8696, 0.621], ["N", 0.4628, 0.1245, 0.4907], ["Si", 0.1098, 0.4299, 0.6261], ["N", 0.6725, 0.2137, 0.5058], ["Si", 0.5575, 0.9559, 0.7043], ["Si", 0.4912, 0.4391, 0.7079], ["Si", 0.8712, 0.1615, 0.8194], ["Si", 0.2307, 0.7451, 0.6398], ["N", 0.1431, 0.1648, 0.7365], ["N", 0.735, 0.1323, 0.8155], ["N", 0.0929, 0.1357, 0.5426], ["N", 0.499, 0.9472, 0.8978], ["N", 0.6721, 0.9439, 0.9472], ["N", 0.3164, 0.6365, 0.9438], ["Si", 0.1077, 0.8067, 0.9236], ["Si", 0.8813, 0.2207, 0.906], ["Si", 0.9331, 0.3267, 0.5999], ["N", 0.5423, 0.1419, 0.9439], ["N", 0.6656, 0.3486, 0.825], ["N", 0.9426, 0.8656, 0.4819], ["N", 0.4903, 0.3584, 0.5186], ["N", 0.1373, 0.441, 0.6764], ["N", 0.3552, 0.4964, 0.7007], ["Si", 0.2437, 0.7753, 0.7332], ["N", 0.0424, 0.8555, 0.8128], ["N", 0.039, 0.9044, 0.9495], ["Si", 0.1728, 0.7813, 0.5617], ["Si", 0.233, 0.3611, 0.7994], ["N", 0.8671, 0.3443, 0.9308], ["N", 0.3273, 0.4422, 0.9006], ["N", 0.1676, 0.2877, 0.9429], ["Si", 0.6039, 0.3441, 0.7603], ["Si", 0.3726, 0.0262, 0.5027], ["N", 0.9134, 0.6465, 0.6039], ["N", 0.3751, 0.9259, 0.4707], ["Si", 0.251, 0.0041, 0.6325], ["N", 0.7535, 0.4933, 0.6282], ["N", 0.2872, 0.2672, 0.5551], ["Si", 0.058, 0.3071, 0.8527], ["Si", 0.5393, 0.2203, 0.5174], ["N", 0.7211, 0.9084, 0.785], ["N", 0.1515, 0.5321, 0.5926], ["N", 0.6165, 0.7256, 0.8687], ["N", 0.7079, 0.624, 0.7174], ["Si", 0.5142, 0.4809, 0.5455], ["Si", 0.5292, 0.9957, 0.9451], ["N", 0.1776, 0.6253, 0.8893], ["N", 0.5702, 0.4801, 0.6697], ["N", 0.0333, 0.9901, 0.7398], ["Si", 0.5867, 0.8701, 0.8674], ["N", 0.3843, 0.6554, 0.8641], ["N", 0.8662, 0.3998, 0.4769], ["Si", 0.7225, 0.802, 0.9557], ["Si", 0.0491, 0.6432, 0.5868], ["N", 0.092, 0.1391, 0.4604], ["N", 0.2818, 0.2258, 0.8033], ["Si", 0.7304, 0.0028, 0.6095], ["N", 0.5965, 0.0448, 0.6241], ["Si", 0.3936, 0.5131, 0.9395], ["N", 0.3672, 0.0772, 0.6167], ["Si", 0.1424, 0.2654, 0.5537], ["Si", 0.162, 0.0253, 0.5565], ["Si", 0.6347, 0.5979, 0.7623], ["N", 0.9687, 0.4316, 0.6315], ["N", 0.3031, 0.7301, 0.5551], ["N", 0.0634, 0.32, 0.5157], ["Si", 0.0295, 0.1812, 0.5012], ["N", 0.2614, 0.4804, 0.8247], ["N", 0.0035, 0.7772, 0.8905], ["Si", 0.0046, 0.0113, 0.9201], ["N", 0.9226, 0.1892, 0.7716], ["N", 0.7304, 0.1087, 0.5752], ["N", 0.3674, 0.1274, 0.7331], ["N", 0.5669, 0.5734, 0.5117], ["Si", 0.6164, 0.1976, 0.9056], ["N", 0.4964, 0.8552, 0.6085], ["N", 0.5131, 0.8912, 0.7453], ["N", 0.1142, 0.7545, 0.7488], ["Si", 0.1738, 0.6096, 0.942], ["N", 0.019, 0.1216, 0.6708], ["N", 0.5169, 0.5705, 0.9233], ["N", 0.7413, 0.8526, 0.6106], ["N", 0.913, 0.6535, 0.7595], ["Si", 0.8821, 0.5407, 0.6378], ["N", 0.3134, 0.0377, 0.8557], ["N", 0.4325, 0.9609, 0.6803], ["Si", 0.7514, 0.0044, 0.9077], ["Si", 0.0538, 0.6427, 0.768], ["Si", 0.8793, 0.1355, 0.6608], ["Si", 0.6148, 0.8096, 0.6318], ["Si", 0.8148, 0.8757, 0.5077], ["Si", 0.6659, 0.6638, 0.5196], ["Si", 0.4802, 0.7521, 0.7432], ["N", 0.5089, 0.5006, 0.8504], ["Si", 0.9059, 0.8306, 0.9256], ["N", 0.2218, 0.0632, 0.9323], ["N", 0.0922, 0.9895, 0.8797], ["Si", 0.7539, 0.6685, 0.8756], ["N", 0.7059, 0.9436, 0.8659], ["N", 0.543, 0.228, 0.7802], ["N", 0.723, 0.5496, 0.7958], ["N", 0.1118, 0.0718, 0.8089], ["N", 0.9247, 0.2487, 0.8557], ["Si", 0.8538, 0.5979, 0.8008], ["N", 0.6396, 0.3402, 0.9045], ["N", 0.9003, 0.0256, 0.8282], ["Si", 0.7511, 0.4228, 0.9231]]}, "structure_after_r2scan": {"lattice_angstrom": [[12.219, 0.0, 0.0], [0.0, 12.219, 0.0], [0.0, 0.0, 34.141]], "sites_fractional": [["In", 0.0033, 0.9851, 0.4444], ["In", 0.2196, 0.2467, 0.4489], ["In", 0.9685, 0.463, 0.4414], ["In", 0.2913, 0.7917, 0.4424], ["In", 0.4961, 0.0174, 0.4371], ["In", 0.7572, 0.266, 0.4567], ["In", 0.4566, 0.4465, 0.4579], ["In", 0.7441, 0.7502, 0.4336], ["As", 0.1192, 0.3764, 0.399], ["As", 0.3608, 0.141, 0.3989], ["As", 0.1316, 0.8693, 0.3998], ["As", 0.3827, 0.6189, 0.4104], ["As", 0.6152, 0.3712, 0.4092], ["As", 0.8652, 0.1221, 0.4072], ["As", 0.6208, 0.8851, 0.3973], ["As", 0.8756, 0.6189, 0.3996], ["In", 0.991, 0.2403, 0.3589], ["In", 0.2509, 0.0026, 0.3562], ["In", 0.0021, 0.7487, 0.3562], ["In", 0.2526, 0.5064, 0.3592], ["In", 0.5015, 0.2526, 0.3576], ["In", 0.7566, 0.0089, 0.3561], ["In", 0.4947, 0.7435, 0.3577], ["In", 0.7388, 0.4915, 0.3583], ["As", 0.125, 0.125, 0.3132], ["As", 0.375, 0.375, 0.3132], ["As", 0.125, 0.625, 0.3132], ["As", 0.375, 0.875, 0.3132], ["As", 0.625, 0.125, 0.3132], ["As", 0.875, 0.375, 0.3132], ["As", 0.625, 0.625, 0.3132], ["As", 0.875, 0.875, 0.3132], ["In", 0.0, 0.0, 0.2684], ["In", 0.25, 0.25, 0.2684], ["In", 0.0, 0.5, 0.2684], ["In", 0.25, 0.75, 0.2684], ["In", 0.5, 0.0, 0.2684], ["In", 0.75, 0.25, 0.2684], ["In", 0.5, 0.5, 0.2684], ["In", 0.75, 0.75, 0.2684], ["As", 0.125, 0.375, 0.2237], ["As", 0.375, 0.125, 0.2237], ["As", 0.125, 0.875, 0.2237], ["As", 0.375, 0.625, 0.2237], ["As", 0.625, 0.375, 0.2237], ["As", 0.875, 0.125, 0.2237], ["As", 0.625, 0.875, 0.2237], ["As", 0.875, 0.625, 0.2237], ["In", 0.0, 0.25, 0.1789], ["In", 0.25, 0.0, 0.1789], ["In", 0.0, 0.75, 0.1789], ["In", 0.25, 0.5, 0.1789], ["In", 0.5, 0.25, 0.1789], ["In", 0.75, 0.0, 0.1789], ["In", 0.5, 0.75, 0.1789], ["In", 0.75, 0.5, 0.1789], ["As", 0.125, 0.125, 0.1342], ["As", 0.375, 0.375, 0.1342], ["As", 0.125, 0.625, 0.1342], ["As", 0.375, 0.875, 0.1342], ["As", 0.625, 0.125, 0.1342], ["As", 0.875, 0.375, 0.1342], ["As", 0.625, 0.625, 0.1342], ["As", 0.875, 0.875, 0.1342], ["In", 0.0012, 0.0056, 0.0864], ["In", 0.2522, 0.2424, 0.0887], ["In", 0.0064, 0.4948, 0.0915], ["In", 0.2503, 0.7518, 0.0893], ["In", 0.4984, 0.0065, 0.0885], ["In", 0.7613, 0.2335, 0.0881], ["In", 0.5013, 0.4998, 0.0884], ["In", 0.7546, 0.7458, 0.0915], ["As", 0.1076, 0.3558, 0.0448], ["As", 0.383, 0.1383, 0.0404], ["As", 0.1518, 0.8968, 0.0443], ["As", 0.3744, 0.6282, 0.0444], ["As", 0.6177, 0.3505, 0.047], ["As", 0.8941, 0.1358, 0.0362], ["As", 0.6321, 0.8767, 0.0513], ["As", 0.8968, 0.6319, 0.0485], ["In", 0.0296, 0.3391, 0.9698], ["In", 0.2952, 0.0008, 0.989], ["In", 0.0176, 0.7767, 0.004], ["In", 0.2705, 0.4565, 0.0106], ["In", 0.4913, 0.2599, 0.9857], ["In", 0.7831, 0.9716, 0.0066], ["In", 0.4905, 0.7774, 0.0042], ["In", 0.7629, 0.4869, 0.0239], ["N", 0.3605, 0.6812, 0.7484], ["N", 0.1678, 0.1999, 0.8698], ["Si", 0.1093, 0.8695, 0.7661], ["N", 0.5817, 0.6985, 0.7787], ["Si", 0.0418, 0.9655, 0.8361], ["Si", 0.1135, 0.0469, 0.7043], ["N", 0.8024, 0.7295, 0.9169], ["N", 0.1027, 0.3293, 0.805], ["N", 0.2516, 0.8219, 0.9041], ["N", 0.2286, 0.0052, 0.6811], ["N", 0.5097, 0.1671, 0.5672], ["N", 0.008, 0.1368, 0.9274], ["N", 0.3077, 0.0283, 0.5454], ["Si", 0.2422, 0.9612, 0.8936], ["N", 0.6503, 0.8592, 0.676], ["Si", 0.275, 0.1934, 0.7535], ["N", 0.5065, 0.661, 0.6995], ["N", 0.7626, 0.9791, 0.5055], ["Si", 0.6208, 0.5972, 0.6812], ["N", 0.8567, 0.822, 0.9785], ["N", 0.8892, 0.8122, 0.5511], ["N", 0.8238, 0.9945, 0.6507], ["Si", 0.6813, 0.5624, 0.6007], ["Si", 0.636, 0.4148, 0.8652], ["N", 0.7369, 0.5078, 0.8838], ["N", 0.8039, 0.1935, 0.6937], ["N", 0.7276, 0.4904, 0.9631], ["Si", 0.154, 0.1612, 0.919], ["Si", 0.384, 0.7667, 0.5987], ["N", 0.755, 0.3216, 0.7563], ["Si", 0.8557, 0.6534, 0.7141], ["N", 0.6396, 0.6547, 0.6357], ["N", 0.5946, 0.4561, 0.5888], ["N", 0.161, 0.4705, 0.9569], ["N", 0.8898, 0.9489, 0.912], ["Si", 0.6314, 0.1897, 0.823], ["Si", 0.3054, 0.6906, 0.8976], ["N", 0.4176, 0.4189, 0.9795], ["Si", 0.0108, 0.8065, 0.5256], ["N", 0.7294, 0.6459, 0.565], ["N", 0.0747, 0.6839, 0.5407], ["Si", 0.4712, 0.0105, 0.8582], ["Si", 0.476, 0.9701, 0.6327], ["N", 0.869, 0.6682, 0.8407], ["Si", 0.7769, 0.3983, 0.798], ["Si", 0.6572, 0.192, 0.6847], ["N", 0.6345, 0.7053, 0.9746], ["Si", 0.2985, 0.5733, 0.5809], ["Si", 0.0618, 0.1404, 0.6236], ["Si", 0.0548, 0.0976, 0.7687], ["Si", 0.8635, 0.2521, 0.736], ["N", 0.2719, 0.3362, 0.749], ["Si", 0.3728, 0.1336, 0.5738], ["N", 0.601, 0.0784, 0.7097], ["Si", 0.5092, 0.1539, 0.7377], ["Si", 0.2343, 0.4328, 0.7163], ["N", 0.9243, 0.1786, 0.6175], ["N", 0.1119, 0.6969, 0.9601], ["N", 0.1073, 0.4112, 0.8786], ["Si", 0.7723, 0.1039, 0.5246], ["N", 0.9281, 0.5541, 0.6859], ["Si", 0.0177, 0.453, 0.7004], ["N", 0.2549, 0.696, 0.6879], ["N", 0.1282, 0.7281, 0.61], ["Si", 0.9198, 0.3228, 0.52], ["N", 0.6389, 0.2483, 0.6362], ["Si", 0.3514, 0.3559, 0.5278], ["Si", 0.206, 0.389, 0.9173], ["N", 0.1502, 0.0371, 0.6073], ["N", 0.8803, 0.3635, 0.5636], ["N", 0.556, 0.1394, 0.862], ["Si", 0.3782, 0.4926, 0.8575], ["Si", 0.7727, 0.9715, 0.8225], ["N", 0.1281, 0.8828, 0.5418], ["N", 0.8675, 0.7725, 0.6904], ["Si", 0.6182, 0.1465, 0.5984], ["N", 0.73, 0.7478, 0.4943], ["N", 0.5522, 0.2785, 0.7126], ["N", 0.106, 0.2775, 0.6038], ["Si", 0.0169, 0.3931, 0.7736], ["N", 0.5253, 0.9009, 0.8275], ["Si", 0.6327, 0.5833, 0.9536], ["N", 0.5618, 0.4572, 0.7529], ["Si", 0.6415, 0.3925, 0.6325], ["Si", 0.2327, 0.1201, 0.8355], ["N", 0.3751, 0.4773, 0.5562], ["Si", 0.372, 0.621, 0.7005], ["Si", 0.0046, 0.7256, 0.843], ["N", 0.3489, 0.6423, 0.6227], ["N", 0.4518, 0.9291, 0.9786], ["N", 0.9109, 0.4409, 0.8024], ["Si", 0.5291, 0.6137, 0.8759], ["N", 0.259, 0.8923, 0.7458], ["N", 0.1009, 0.4975, 0.745], ["Si", 0.3336, 0.9802, 0.714], ["Si", 0.7933, 0.8633, 0.6692], ["N", 0.7657, 0.1332, 0.9083], ["N", 0.9679, 0.3461, 0.7284], ["Si", 0.8305, 0.7321, 0.5846], ["Si", 0.6032, 0.8479, 0.7878], ["N", 0.3064, 0.3705, 0.4811], ["Si", 0.1517, 0.5269, 0.852], ["N", 0.8939, 0.1769, 0.511], ["N", 0.0761, 0.6113, 0.8197], ["N", 0.2901, 0.8516, 0.6229], ["N", 0.4649, 0.1117, 0.4921], ["Si", 0.1162, 0.4125, 0.6268], ["N", 0.6769, 0.1982, 0.5073], ["Si", 0.5658, 0.9371, 0.705], ["Si", 0.4989, 0.4215, 0.7088], ["Si", 0.8826, 0.1457, 0.8203], ["Si", 0.2362, 0.7273, 0.641], ["N", 0.1526, 0.148, 0.737], ["N", 0.7465, 0.1161, 0.817], ["N", 0.0972, 0.1194, 0.5445], ["N", 0.5109, 0.9343, 0.8989], ["N", 0.683, 0.9313, 0.9486], ["N", 0.327, 0.6246, 0.9439], ["Si", 0.1187, 0.7927, 0.9236], ["Si", 0.8923, 0.2069, 0.9067], ["Si", 0.94, 0.3095, 0.601], ["N", 0.5538, 0.13, 0.9451], ["N", 0.6773, 0.3321, 0.826], ["N", 0.9495, 0.8526, 0.4833], ["N", 0.4952, 0.3421, 0.5203], ["N", 0.1463, 0.424, 0.6768], ["N", 0.3634, 0.4792, 0.7017], ["Si", 0.2526, 0.7568, 0.7342], ["N", 0.0552, 0.8402, 0.8136], ["N", 0.0507, 0.8904, 0.95], ["Si", 0.1787, 0.7643, 0.5624], ["Si", 0.2436, 0.3458, 0.7996], ["N", 0.8782, 0.3306, 0.9319], ["N", 0.3394, 0.4293, 0.9014], ["N", 0.1797, 0.2744, 0.944], ["Si", 0.6138, 0.3251, 0.7598], ["Si", 0.374, 0.0138, 0.5029], ["N", 0.9198, 0.6294, 0.6049], ["N", 0.3751, 0.9154, 0.4704], ["Si", 0.2574, 0.9861, 0.6334], ["N", 0.7602, 0.4764, 0.6295], ["N", 0.2929, 0.2503, 0.5565], ["Si", 0.0688, 0.2934, 0.8533], ["Si", 0.5435, 0.2049, 0.5185], ["N", 0.7306, 0.89, 0.7871], ["N", 0.1572, 0.516, 0.5939], ["N", 0.6282, 0.712, 0.8698], ["N", 0.7168, 0.6061, 0.7183], ["Si", 0.5199, 0.4641, 0.5465], ["Si", 0.5405, 0.9841, 0.9459], ["N", 0.1879, 0.612, 0.8895], ["N", 0.5786, 0.4614, 0.6709], ["N", 0.0432, 0.9739, 0.7409], ["Si", 0.5986, 0.8566, 0.8682], ["N", 0.3957, 0.6405, 0.8646], ["N", 0.8672, 0.3876, 0.4798], ["Si", 0.734, 0.7883, 0.9567], ["Si", 0.0548, 0.6262, 0.5874], ["N", 0.0969, 0.1241, 0.4625], ["N", 0.2919, 0.211, 0.8037], ["Si", 0.7365, 0.9857, 0.6101], ["N", 0.6025, 0.0278, 0.625], ["Si", 0.4051, 0.5023, 0.9399], ["N", 0.3734, 0.0595, 0.6178], ["Si", 0.1484, 0.2488, 0.5547], ["Si", 0.1677, 0.0091, 0.5574], ["Si", 0.6437, 0.5798, 0.763], ["N", 0.9754, 0.4133, 0.6338], ["N", 0.309, 0.7125, 0.5567], ["N", 0.0676, 0.3042, 0.5176], ["Si", 0.0334, 0.1658, 0.5031], ["N", 0.2722, 0.4647, 0.8254], ["N", 0.0137, 0.7634, 0.8908], ["Si", 0.0155, 0.9978, 0.9206], ["N", 0.9334, 0.1743, 0.7727], ["N", 0.7358, 0.0904, 0.5758], ["N", 0.3766, 0.1089, 0.7345], ["N", 0.5707, 0.5595, 0.5137], ["Si", 0.6278, 0.1844, 0.9065], ["N", 0.5029, 0.8369, 0.6095], ["N", 0.5224, 0.8731, 0.7463], ["N", 0.1233, 0.7366, 0.75], ["Si", 0.1847, 0.5968, 0.9421], ["N", 0.0264, 0.1029, 0.6712], ["N", 0.528, 0.5602, 0.9241], ["N", 0.7489, 0.8348, 0.6117], ["N", 0.9215, 0.6373, 0.7602], ["Si", 0.8887, 0.5235, 0.6387], ["N", 0.3247, 0.0253, 0.8568], ["N", 0.4407, 0.9431, 0.6814], ["Si", 0.7624, 0.9913, 0.9087], ["Si", 0.0616, 0.6248, 0.7681], ["Si", 0.8868, 0.1168, 0.6614], ["Si", 0.6214, 0.7913, 0.6324], ["Si", 0.821, 0.8599, 0.5083], ["Si", 0.6719, 0.648, 0.5201], ["Si", 0.4895, 0.7334, 0.7439], ["N", 0.521, 0.4858, 0.8516], ["Si", 0.9165, 0.8163, 0.926], ["N", 0.2326, 0.0499, 0.933], ["N", 0.1032, 0.9758, 0.8804], ["Si", 0.7651, 0.6543, 0.8764], ["N", 0.7177, 0.9294, 0.8671], ["N", 0.5547, 0.2095, 0.7809], ["N", 0.7327, 0.5325, 0.7965], ["N", 0.1228, 0.0575, 0.8099], ["N", 0.936, 0.2336, 0.8567], ["Si", 0.8635, 0.5805, 0.8014], ["N", 0.651, 0.3269, 0.9055], ["N", 0.9115, 0.0097, 0.8293], ["Si", 0.7623, 0.4096, 0.9238]]}, "definitions": "The barrier for holes is the channel's valence edge less the insulator's, and that for electrons is the insulator's conduction edge less the channel's. By our own rule, the glass's valence edge passes over one filled level for every 20 anions, which in oxides usually puts it 0.2 to 0.7 eV under the highest, and with nitrogen can put it further. Its conduction edge passes over up to as many empty levels that are spread over fewer than ten atoms.", "run_times": ["r²SCAN and HSE06 on the channel's crystal in our DFT code (8 atoms): 52 s on 16 vCPUs (AMD EPYC).", "melt, quench and vibrations of the glass with PET-MAD, 6 runs (133 atoms): 1,193 to 2,616 s each on 4 vCPUs (AMD EPYC, Intel Xeon).", "r²SCAN relaxation of the glass in our DFT code, 4 runs (133 atoms): 79 to 290 s each on 16 vCPUs (AMD EPYC, Intel Xeon).", "levels of the glass in our DFT code, once with HSE06 and twice with dielectric-dependent PBE0, 4 runs (133 atoms): 159 to 554 s each on 16 vCPUs (AMD EPYC).", "r²SCAN relaxation of the glass in our DFT code, with no result, 2 runs: 426 to 489 s each on 16 vCPUs (AMD EPYC, Intel Xeon).", "melt and quench of the insulator on the channel with PET-MAD, 10 runs (299 atoms): 813 to 1,585 s each on 16 vCPUs (Intel Xeon).", "r²SCAN relaxation of the stack in our DFT code, 10 runs (299 atoms): 333 to 717 s each on 16 vCPUs (AMD EPYC, Intel Xeon)."]}